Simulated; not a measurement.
{"material": "amorphous Sb₂₃Se₅₁S₂₆", "family": "selector and phase-change alloys", "design": {"base": "Se", "second": "Sb", "second_percent": 23, "third": "S", "third_percent": 26, "fourth": null, "fourth_percent": 0}, "nominal_atomic_percent": {"S": 26.0, "Sb": 23.0, "Se": 51.0}, "method": "One cell of this glass. A learned potential (a NEP) made a melt of about 100 atoms at 1400 K. The DFT code then cooled it on r²SCAN+rVV10's own forces, from 1200 to 300 K at 14 K/ps under 0.3 GPa, at Γ, with large-core PAW datasets, a cutoff of 300 eV, a smearing of 0.15 eV, steps of 7 fs and a loose convergence of the electrons. It then relaxed the atoms and the volume at 0 K, with its usual datasets. One cell's values scatter about the glass's. The load was chosen to bring six trial glasses near their measured densities when a learned potential cooled them. So fast a quench leaves more disorder than a real glass has, and the composition may really crystallise or unmix. The DFT code calculated the cells in r²SCAN+rVV10 at Γ, without spin. A cell counts as relaxed if no force is over 0.15 eV/Å. A learned potential proposes how the ions follow a strain or a field, and directions in which it slides are pinned. That can leave one cell's modulus a fifth too high. The moduli are Voigt's averages, an upper bound. Neighbours are counted within 0.4 Å of the sum of their covalent radii but not across four-membered rings, and their means are over the atoms. The mean bond length averages each kind of bond's median. The formation energy is from the elements' crystals, in the same build and at the same cutoff but on their own k-meshes, with no correction. The electrons' responses are plain r²SCAN's. ε∞ and the Born charges are by perturbation theory, on a shifted 2×2×2 mesh. The spectrum is the DFT code's, of independent electrons on a 2×2×2 mesh, with the empty bands raised by HSE06's shift. Tauc's line is fitted where α is 100,000 to 400,000 per cm. The index is at 1550 nm, from that spectrum alone. The index leaves out the defects' absorption, below the Tauc gap or under 0.25 eV in r²SCAN. From that cut up to the foot of the range of Tauc's fit, or to 0.2 eV above the cut if that is higher, ε₂ is capped by a curve of Tauc's form, (1 − cut/E)², which is scaled to meet the spectrum there, so that ε₂ falls to zero with no step. That shape is a choice. The cut, and the share of ε₂ that the cap keeps, are the whole glass's. A nearly gapless cell's index can be a fifth from the others'. In plain r²SCAN this cell's gap is 1.36 eV at Γ, but 1.18 eV on the spectrum's mesh, so a gap at Γ overstates its band gap.", "check_against_measurements": "None of these values has been checked against measurements.", "atoms_in_the_cell": {"S": 27, "Sb": 24, "Se": 53}, "density_g_per_cm3": 4.338, "youngs_modulus_gpa": null, "mean_coordination": 2.269, "mean_bond_length_angstrom": 2.465, "formation_energy_ev_per_atom": -0.059, "static_dielectric_constant": 13.515, "refractive_index": 2.773, "tauc_gap_ev": 1.613, "bulk_modulus_gpa": null, "shear_modulus_gpa": null, "electronic_dielectric_constant": 7.989, "hse06_gap_between_levels_at_gamma_ev": 1.906, "failures": [], "structure_relaxed_by_dft": {"cubic_cell_side_angstrom": 14.506, "positions_angstrom": {"S": [[9.439, 5.381, 12.351], [0.029, 4.154, 1.659], [0.251, 8.77, 13.195], [11.159, 4.412, 9.209], [12.204, 3.697, 14.086], [6.267, 12.976, 4.922], [7.33, 11.275, 1.832], [3.822, 10.312, 11.93], [12.756, 14.503, 8.713], [0.874, 4.781, 3.43], [11.384, 10.402, 12.75], [9.554, 14.307, 1.927], [13.208, 1.224, 10.331], [5.404, 12.225, 6.617], [7.718, 5.772, 2.131], [10.875, 14.44, 13.05], [10.523, 13.601, 11.196], [14.132, 0.998, 14.31], [1.311, 10.534, 4.199], [2.934, 4.6, 3.305], [4.369, 5.949, 10.819], [1.315, 4.085, 10.177], [10.431, 1.55, 1.335], [3.935, 12.643, 2.04], [0.356, 9.819, 7.979], [6.54, 10.656, 7.249], [9.341, 8.696, 10.32]], "Sb": [[1.141, 1.914, 1.512], [10.267, 3.075, 12.581], [6.905, 8.738, 10.982], [12.702, 6.306, 9.465], [0.818, 9.85, 0.822], [8.948, 5.342, 9.914], [10.568, 1.016, 8.086], [5.293, 10.943, 13.911], [2.261, 10.428, 6.491], [8.89, 9.349, 2.361], [0.08, 2.485, 8.676], [5.295, 11.241, 3.336], [1.902, 6.261, 7.884], [9.788, 4.663, 2.983], [5.76, 3.577, 8.568], [6.065, 0.723, 1.935], [13.594, 10.254, 11.629], [5.726, 3.121, 4.706], [8.215, 12.562, 11.211], [9.487, 12.853, 14.411], [4.797, 6.725, 0.539], [2.929, 0.582, 6.51], [0.656, 13.257, 14.392], [0.018, 8.438, 4.282]], "Se": [[4.118, 6.444, 3.064], [6.403, 6.189, 11.697], [2.932, 7.037, 12.098], [4.83, 11.138, 10.167], [2.239, 7.616, 5.66], [0.148, 13.374, 3.697], [5.588, 8.895, 6.175], [11.102, 1.424, 5.564], [11.239, 6.852, 2.871], [12.9, 9.679, 1.909], [14.162, 5.028, 11.278], [12.585, 5.857, 13.927], [2.62, 5.694, 14.002], [4.153, 1.326, 3.593], [9.491, 13.451, 6.89], [14.051, 1.172, 3.49], [8.807, 2.663, 0.243], [11.905, 10.997, 8.367], [1.389, 8.426, 9.349], [9.136, 10.509, 4.679], [1.251, 2.221, 5.456], [0.816, 7.542, 1.981], [7.732, 2.012, 3.523], [6.732, 5.638, 7.227], [0.962, 12.892, 6.726], [9.714, 11.679, 8.437], [6.799, 14.021, 9.542], [2.114, 0.693, 9.068], [12.535, 12.508, 4.172], [3.976, 9.203, 0.882], [14.24, 12.723, 12.036], [4.892, 2.804, 0.731], [4.557, 1.938, 11.612], [7.331, 7.527, 3.413], [3.055, 14.188, 13.926], [9.631, 8.803, 6.234], [7.887, 2.969, 10.009], [10.797, 6.864, 0.542], [11.869, 11.806, 2.043], [2.888, 3.256, 7.128], [5.238, 7.386, 7.94], [7.429, 9.479, 13.374], [4.812, 13.533, 10.669], [11.642, 3.703, 5.574], [6.529, 1.848, 6.825], [5.871, 3.265, 13.193], [2.506, 1.647, 12.628], [9.598, 4.883, 5.583], [11.831, 9.044, 6.794], [7.333, 13.78, 13.308], [13.96, 5.579, 7.32], [10.624, 8.423, 12.139], [1.307, 12.93, 9.07]]}}, "notes_on_the_results": {"why_null": "Values of youngs_modulus_gpa, bulk_modulus_gpa and shear_modulus_gpa that aren't known to be sound are left out."}, "run_times": ["melt and quench on a learned NEP in LAMMPS, and an anneal on PET-MAD-S 1.6, of which only 4 hot melts are used here, 6 runs (96 to 104 atoms): 662 to 1,308 s each on 4 vCPUs (AMD EPYC, Intel Xeon).", "r²SCAN+rVV10 dynamics in the DFT code, for one of a quench's four stages, 16 runs (96 to 104 atoms): 254 to 368 s each on one H100.", "r²SCAN+rVV10 relaxation, 4 runs (96 to 104 atoms): 359 to 459 s each on 8 vCPUs (Intel Xeon).", "r²SCAN optical spectrum and HSE06 levels in the DFT code, 4 runs (96 to 104 atoms): 149 to 253 s each on 16 vCPUs (Intel Xeon).", "r²SCAN+rVV10 elastic constants in the DFT code, with the ions' moves proposed by the learned potential PET-MAD-S 1.6, 4 runs (96 to 104 atoms): 339 to 573 s each on 16 vCPUs (AMD EPYC, Intel Xeon).", "r²SCAN response to a field in the DFT code, 4 runs (96 to 104 atoms): 17 to 27 s each on one H100.", "r²SCAN+rVV10 force constants in the DFT code, along moves proposed by the learned potential PET-MAD-S 1.6, 4 runs (96 to 104 atoms): 136 to 575 s each on 16 vCPUs (AMD EPYC, Intel Xeon)."]}